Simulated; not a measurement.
{"formula": "LaHoS3", "space_group": "P2_1/m", "property": "Bader charges", "method": {"name": "r²SCAN, with Bader's analysis of the density", "program": "our DFT code", "known_error": "In our tests on ten compounds of lanthanides with 4f in the core, our DFT code's charge on the lanthanide was 0.03 to 0.08 e higher than VASP's, and no other element's differed by more."}, "notes": ["Sites are numbered by element in the order of the structure's list, and are given only where an element's atoms differ by 0.05 e or more.", "A Bader charge is not an oxidation state: in a salt it's usually smaller, and in an alloy it also counts how the atoms share the space.", "Our own script averages the atoms' charges, and gives any maximum of the density on a bond between two like atoms of a non-metal or metalloid to those atoms.", "The remaining notes are on the crystal's structure and ground state.", "Ho is calculated as trivalent, with its 4f electrons held in the core, so their moment and levels are left out. Its PAW file is pslibrary's, regenerated with an added f projector that was set by agreement with VASP."], "caution": "The crystal's structure or ground state is in some doubt; see the notes after the results.", "values": {"mean_charges_e": {"La": 1.93, "Ho": 1.97, "S": -1.3}, "charges_of_unlike_sites_e": {"S1": -1.27, "S2": -1.3, "S3": -1.3, "S4": -1.31, "S5": -1.28, "S6": -1.28, "S7": -1.34, "S8": -1.33, "S9": -1.28, "S10": -1.29, "S11": -1.31, "S12": -1.32}, "mean_basin_volumes_Å3": {"La": 20.5, "Ho": 15.2, "S": 27.6}}, "structure": {"cell": {"a": 11.103, "b": 4.013, "c": 21.688, "beta": 101.3}, "sites": [["La", "2e", 0.0914, 0.25, 0.3647], ["La", "2e", 0.1999, 0.25, 0.0365], ["La", "2e", 0.3094, 0.25, 0.2336], ["La", "2e", 0.6983, 0.25, 0.2663], ["Ho", "2e", 0.0291, 0.25, 0.85], ["Ho", "2e", 0.1806, 0.25, 0.5464], ["Ho", "2e", 0.4468, 0.25, 0.9166], ["Ho", "2e", 0.5223, 0.25, 0.5872], ["S", "2e", 0.0365, 0.25, 0.2296], ["S", "2e", 0.1249, 0.25, 0.6626], ["S", "2e", 0.2541, 0.25, 0.8243], ["S", "2e", 0.3647, 0.25, 0.4645], ["S", "2e", 0.4548, 0.25, 0.1343], ["S", "2e", 0.493, 0.25, 0.7195], ["S", "2e", 0.6429, 0.25, 0.0138], ["S", "2e", 0.6575, 0.25, 0.402], ["S", "2e", 0.7474, 0.25, 0.6725], ["S", "2e", 0.7948, 0.25, 0.8649], ["S", "2e", 0.9137, 0.25, 0.5354], ["S", "2e", 0.9423, 0.25, 0.0571]], "relaxed_in": "r²SCAN", "starting_structure": "a calculated one from the Materials Project"}, "ground_state": {"method": "r²SCAN", "program": "our DFT code", "energy_above_hull_meV_per_atom": 0, "magnetic_order_without_4f_moments": "none"}, "notes_on_the_results": {"notes": ["The remaining notes are on the crystal's structure and ground state.", "Learned potentials relaxed some other structures of this formula and put them higher, and DFT didn't calculate them, so one may still be lower.", "At its size, the gap in r²SCAN is typically 20 to 40% too narrow, by our tests, and can be under half the real one."]}, "run_times": {"this_property": ["Our DFT code, r²SCAN single point with Bader charges (40 atoms, 48 k-points): 31 s on 16 vCPUs (AMD EPYC)."]}}